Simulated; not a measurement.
{"formula": "ScCu", "space_group": "Pm-3m", "property": "relaxed structure and ground state", "method": {"name": "MS2", "program": "VASP 6.6.1", "in_general": "The crystal is relaxed with density functional theory in VASP, a plane-wave PAW code, using MS2, a meta-GGA functional, with spin. DFT starts from a learned potential's guess (PET-MAD or PET-OMat) where that lies near the starting structure, and from the starting structure too where the guess goes far. A few collinear magnetic orders are tried wherever a moment survives, and the relaxation keeps the starting symmetry unless such an order lowers it. All this is at 0 K, for perfectly ordered crystals, without zero-point energy, spin–orbit coupling, a Hubbard U or long-range dispersion forces. VASP gives the energies, forces and stresses, and our own optimiser moves the atoms and the cell, with the stress corrected for the finite cutoff. In our tests, runs on one structure settled in states up to 0.17 eV per atom apart, and volumes were up to 8% too small."}, "values": {"volume_Å3_per_atom": 16.88, "density_g_per_cm3": 5.34, "formation_energy_eV_per_atom": -0.259, "band_gap_eV": 0.0, "magnetic_order": "none"}, "structure": {"cell": {"a": 3.232}, "sites": [["Sc", "1a", 0, 0, 0], ["Cu", "1b", 0.5, 0.5, 0.5]], "relaxed_in": "MS2", "starting_structure": "a measured one from the Crystallography Open Database", "before_relaxation": {"space_group": "Pm-3m", "cell": {"a": 3.256}, "sites": [["Sc", "1a", 0, 0, 0], ["Cu", "1b", 0.5, 0.5, 0.5]]}}, "measured": ["Measured at an unlisted temperature: a = 3.256 Å (Transactions of the Metallurgical Society of AIME 224, 1082, 1962; COD 1523972). The relaxed volume is 2.2% smaller."], "notes_on_the_results": {"notes": ["Relaxed ScCu: space group Pm-3m, 2 atoms in the primitive cell, 16.88 Å³ per atom, 5.34 g/cm³", "Neighbours: Sc has 8 Cu at 2.80 Å and 6 Sc at 3.23 Å. Cu has 8 Sc at 2.80 Å and 6 Cu at 3.23 Å.", "Formation energy: −0.259 eV per atom, from hcp Sc (space group P6_3/mmc, ferromagnetic in MS2, unlike the real metal) and fcc Cu (space group Fm-3m).", "Magnetism: no moments. No lower state came from starting with parallel spins.", "Band gap (MS2): none, so it is a metal. The density of states at the Fermi level, averaged over about 0.1 eV, is 0.63 per eV per atom."]}, "run_times": {"this_calculation": ["VASP, MS2 single point, 3 runs (2 atoms, light settings): from 33 s (1,372 k-points) to 53 s (1,372 k-points, spin-polarised) on 4 vCPUs (AMD EPYC), summing to 2.2 min.", "The learned potential PET-OMat, finite-difference Hessian to precondition DFT's relaxation, 2 runs (2 atoms): 7 to 9 s each on 4 vCPUs.", "VASP, MS2 relaxation, 2 runs (2 atoms, 3 steps): 2.0 min (1,372 k-points) and 3.7 min (3,456 k-points) on 4 vCPUs.", "VASP, MS2 single point with band energies (2 atoms, 1,372 k-points, bands at 140 k-points): 1.7 min on 4 vCPUs (AMD EPYC).", "Together these used 40 vCPU-minutes."]}}